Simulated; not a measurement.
{"material": "amorphous Si₈₁Mg₁₄Y₅ oxynitride with 39% N", "family": "silicate, aluminate and oxynitride glasses", "design": {"Al": 0, "Mg": 14, "Sr": 0, "La": 0, "Y": 5, "Sc": 0, "Ta": 0, "Ti": 0, "nitrogen": 39}, "nominal_atomic_percent": {"Si": 31.95, "Mg": 5.52, "Y": 1.97, "O": 36.94, "N": 23.62}, "method": "A learned potential (a NEP fitted to r²SCAN) cooled 16 melts of about 398 atoms from 4193 K at 7 K/ps in LAMMPS. Anions were kept from pairing in the melts, and any percentage of N in the name is of the anions. The densities and neighbours are the potential's, at 300 K, over the 16 that stayed amorphous. The mean coordination counts the anions around a cation, which lie within 2.7 Å of Mg, 2.1 Å of Si and 3 Å of Y, or 0.1 Å more for nitrogen. The neighbours are counted in the same way. The rest are means over small cells, which the potential quenched faster. r²SCAN in the DFT code relaxed the atoms without spin, in a cell whose volume the potential had set, and HSE06 was run on the result. A gap lies between a cell's highest filled and lowest empty levels at Γ, so tail and defect states count. The formation energy is from the elements' crystals and O₂ and N₂ molecules, with no correction. The quench is many orders of magnitude faster than any real melt's, and the glass has no hydrogen or pores, so a deposited film may be denser or lighter. This composition may crystallise, unmix or lose nitrogen when it is really melted.", "check_against_measurements": {"summary": "This method's density was compared with 56 measurements on bulk silicate, aluminate and oxynitride glasses, of which 23 were new after the potential's last refit. It was 4% low on average and 11% low at worst, in the only glass with Ta, and a change between two glasses was off by 3.7% (root mean square). Only one glass had Ti, and every one with nitrogen also had Mg, Sr, Sc, Y or La. The number density is the same quantity over the known mean mass, so it has the same errors. No deposited film was compared, and nor was any gap, formation energy or coordination number.", "properties": {"density": {"bar": "met", "least_change_taken_as_resolved": "8%"}, "number density": {"bar": "met", "least_change_taken_as_resolved": "8%"}}}, "density_g_per_cm3": {"mean": 2.843, "standard_error": 0.01}, "atoms_per_nm3": {"mean": 80.409, "standard_error": 0.284}, "mean_coordination": {"mean": 4.215, "standard_error": 0.008}, "formation_energy_ev_per_atom": {"mean": -2.166, "standard_error": 0.008}, "r2scan_gap_ev": {"mean": 3.857, "standard_error": 0.088}, "hse06_gap_ev": {"mean": 4.785, "standard_error": 0.092}, "each_glass_density_g_per_cm3": [2.874, 2.824, 2.893, 2.864, 2.863, 2.755, 2.791, 2.803, 2.869, 2.842, 2.833, 2.891, 2.847, 2.787, 2.858, 2.886], "neighbours": {"Mg": {"O": {"number": 3.145, "distance_angstrom": 2.122}, "N": {"number": 1.551, "distance_angstrom": 2.193}}, "Si": {"O": {"number": 2.06, "distance_angstrom": 1.649}, "N": {"number": 1.948, "distance_angstrom": 1.731}}, "Y": {"O": {"number": 4.127, "distance_angstrom": 2.395}, "N": {"number": 2.071, "distance_angstrom": 2.459}}}, "small_cells": {"asked": 6, "relaxed": 6, "with_hse06": 6, "whose_relaxation_ended_early": 0, "with_crystalline_order": 0}, "run_times": ["a learned potential's quench at 7 K/ps in LAMMPS, 4 melts to a run, 4 runs (398 atoms): 4,513 to 4,726 s each on 4 vCPUs (AMD EPYC).", "a learned potential's quench of 6 small cells in LAMMPS (81 atoms): 292 s on 4 vCPUs (AMD EPYC).", "r²SCAN relaxation, 6 runs (76 to 84 atoms): 16 to 32 s each on 16 vCPUs (AMD EPYC, Intel Xeon).", "r²SCAN single point, 6 runs (76 to 84 atoms): 5 to 31 s each on 16 vCPUs (AMD EPYC, Intel Xeon).", "HSE06 single point, 6 runs (76 to 84 atoms): 10 to 45 s each on 16 vCPUs (AMD EPYC, Intel Xeon)."]}